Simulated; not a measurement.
{"formula": "Y4SnTe2S", "space_group": "Imma", "property": "Bader charges", "method": {"name": "r²SCAN+rVV10, with Bader's analysis of the density", "program": "our DFT code", "known_error": "In our tests on over 100 crystals, our DFT code's and VASP's mean charges of an element differed by 0.01 e in the median, and by about 0.3 e at most, in perchlorates, where our DFT code's match a calculation with all the electrons."}, "notes": ["Sites are numbered by element in the order of the structure's list, and are given only where an element's atoms differ by 0.05 e or more.", "A Bader charge is not an oxidation state: in a salt it's usually smaller, and in an alloy it also counts how the atoms share the space.", "Our own script averages the atoms' charges, and gives any maximum of the density on a bond between two like atoms of a non-metal or metalloid to those atoms.", "Electrons between the atoms, as in an electride, count as an atom's unless the density has a maximum there.", "The values leave out spin–orbit coupling."], "values": {"mean_charges_e": {"Y": 1.68, "Sn": -2.04, "Te": -1.48, "S": -1.71}, "charges_of_unlike_sites_e": {"Te1": -1.52, "Te2": -1.45}, "mean_basin_volumes_Å3": {"Y": 16.9, "Sn": 40.0, "Te": 40.4, "S": 30.1}}, "structure": {"cell": {"a": 8.467, "b": 8.566, "c": 12.039}, "sites": [["Y", "8h", 0, 0.0255, 0.7548], ["Y", "8i", 0.2414, 0.25, 0.9879], ["Sn", "4a", 0, 0, 0], ["Te", "4b", 0, 0, 0.5], ["Te", "4c", 0.25, 0.25, 0.25], ["S", "4d", 0.25, 0.25, 0.75]], "relaxed_in": "r²SCAN+rVV10", "starting_structure": "a calculated one from the Alexandria database"}, "ground_state": {"method": "r²SCAN+rVV10", "program": "our DFT code", "energy_above_hull_meV_per_atom": 51, "magnetic_order": "none"}, "run_times": {"this_property": ["Our DFT code, r²SCAN+rVV10 single point with Bader charges (16 atoms, 192 k-points): 18 s on 16 vCPUs (AMD EPYC)."]}}